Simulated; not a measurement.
{"formula": "Nb2Cr3Mn", "space_group": "P6_3/mmc", "property": "electric field gradients and quadrupole couplings", "method": {"name": "r²SCAN", "program": "dft", "known_error": "In our tests on 74 crystals, none a known magnet or with a U, 83 quadrupole couplings lay typically 10% from the measured ones, but small ones can be far off, and in four salts with nearly degenerate d orbitals Fe's Mössbauer splittings were mostly 1.6 to 3 times too large."}, "notes": ["The gradients are for atoms at rest. Vzz is the tensor's principal value of largest size. A coupling is the size of eQVzz/h, for the isotope's tabulated quadrupole moment Q (Stone, IAEA, INDC(NDS)-0833, 2021).", "The remaining notes are on the crystal's structure and ground state.", "r²SCAN puts the magnetic metals Cr, Fe and Co too low in energy beside many of their compounds, so one that has been made can seem unstable, most of all where that element is among its competing phases.", "r²SCAN can give a metal moments that are too large, or that the real one lacks, and can choose the wrong order."], "caution": "Some of these results are doubtful; see the notes after them.", "structure": {"cell": {"a": 4.844, "c": 8.255}, "sites": [["Nb", "4f", "1/3", "2/3", 0.0634], ["Cr", "6h", 0.8286, 0.6572, 0.25], ["Mn", "2a", 0, 0, 0]], "relaxed_in": "r²SCAN", "starting_structure": "a calculated one from the Alexandria database"}, "values": {"sites": {"Nb": {"Vzz_1e21_V_per_m2": 0.75, "asymmetry": 0.4, "Vzz_axis": "at 83° to its shortest bond (to Mn)", "isotope": "93Nb", "quadrupole_coupling_size_MHz": 5.77, "highest_NQR_line_MHz": 0.949}, "Cr": {"Vzz_1e21_V_per_m2": 0.96, "asymmetry": 0.57, "isotope": "53Cr", "quadrupole_coupling_size_MHz": 3.47, "highest_NQR_line_MHz": 1.83}, "Mn": {"Vzz_1e21_V_per_m2": -2.48, "asymmetry": 0.14, "isotope": "55Mn", "quadrupole_coupling_size_MHz": 19.8, "highest_NQR_line_MHz": 5.91}}}, "ground_state": {"method": "r²SCAN", "program": "dft", "energy_above_hull_meV_per_atom": 134, "magnetic_order": "antiferromagnetic"}, "notes_on_the_results": {"notes": ["By Löwdin's projections, Nb's d orbitals hold 4.30 electrons, and dxy + dx²−y² − (dxz + dyz)/2 − dz² is −0.01, with z along the axis of Vzz. These counts move charge from anions to cations, so they compare only between sites with like neighbours, and to about 0.03 electron. A positive imbalance makes Vzz more positive, but uneven p orbitals, which aren't counted, often outweigh it.", "At Cr and Mn, a coarser mesh of k-points may change the gradient by up to a quarter, or by 0.04 × 10²¹ V/m² where it is small.", "The gradients are those of the magnetic state, whose order, uneven filling of the orbitals or slight distortion can give a site a gradient or an asymmetry that the structure's symmetry forbids. Where it makes a site's atoms differ, the largest is given. Vzz runs from −0.07 to +0.96 at Cr. An NQR line leaves out the hyperfine field of that order, which would split it.", "The remaining notes are on the crystal's structure and ground state.", "In its magnetic order, a distortion strains the crystal by up to 1.0% and shifts atoms by up to 0.04 Å, which is averaged out in the structure that is given."]}, "run_times": {"this_property": ["r²SCAN single point with electric field gradients, 2 runs (24 atoms, spin-polarised): 4.2 min (270 k-points) and 6.9 min (576 k-points) on 16 vCPUs (Intel Xeon).", "r²SCAN single point (24 atoms, 300 k-points, spin-polarised): 4.8 min on 16 vCPUs (Intel Xeon).", "Together these used 4.3 vCPU-hours."]}}